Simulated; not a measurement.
{"formula": "Li2In2SiSe6", "space_group": "Cc", "property": "the gap and the moments in HISS, a hybrid with two range separations", "method": {"name": "a middle-range hybrid, starting from the crystal as relaxed in r²SCAN+rVV10", "program": "dft", "run_in": "HISS", "in_general": "HISS has exact exchange only at middle range (Lucero et al., 2012). Spin–orbit coupling and zero-point motion are left out. Allowing for those, in our tests it usually beat HSE06 in main-group semiconductors above 1.5 eV (tetrahedral ones mostly within 0.3), copper and silver halides, and wide-gap ionic crystals, though there it stays too narrow. Narrower gaps were too wide, and transition-metal oxides' by up to 3 eV. The DFT code gives the levels and the moments, and our own scripts find the band edges among them.", "caveats": ["The authors of HISS fitted its three parameters partly to the band gaps of a small set of solids, and this crystal may have been among them."]}, "notes": ["The DFT code calculated the crystal as relaxed in r²SCAN+rVV10, with no atom moved, in HISS, which has exact exchange only at middle range, on PBE: at most 36%, where two electrons are 0.8 Å apart, and none where they meet or are far apart."], "values": {"band_gap_by_HISS_in_eV": 2.82, "excess_of_the_least_direct_gap_over_the_band_gap_by_HISS_in_eV": 0}, "structure": {"cell": {"a": 12.67, "b": 7.368, "c": 12.614, "beta": 109.92}, "sites": [["Li", "4a", 0, 0.1016, 0], ["Li", "4a", 0.2102, 0.3007, 0.6654], ["In", "4a", 0.0222, 0.4035, 0.3127], ["In", "4a", 0.3441, 0.0674, 0.0095], ["Si", "4a", 0.2749, 0.2328, 0.2516], ["Se", "4a", 0.0178, 0.2544, 0.4978], ["Se", "4a", 0.1979, 0.2638, 0.0627], ["Se", "4a", 0.2044, 0.0191, 0.8029], ["Se", "4a", 0.2305, 0.4795, 0.335], ["Se", "4a", 0.3959, 0.2364, 0.6222], ["Se", "4a", 0.4635, 0.2485, 0.3021]], "relaxed_in": "r²SCAN+rVV10", "starting_structure": "a measured one from the Crystallography Open Database"}, "notes_on_the_results": {"notes": ["Band gap (HISS): 2.82 eV, direct, at Γ. r²SCAN+rVV10's own gap is 1.95 eV, and direct."]}, "run_times": {"this_calculation": ["HISS single point with band energies (22 atoms, 24 k-points, bands at 2 k-points): 3.6 min on 32 vCPUs (AMD EPYC)."]}}